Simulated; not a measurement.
{"material": "β-Al₀.₇₅In₀.₂₅GaO₃/β-Al₀.₅Ga₁.₅O₃ on β-Al₀.₅Ga₁.₅O₃(−201)", "family": "junctions of β-Ga₂O₃'s alloys", "design": {"substrate": "beta-Al0.5Ga1.5O3", "face": "-201", "first": "beta-Al0.75In0.25GaO3", "second": "beta-Al0.5Ga1.5O3"}, "junction": "β-Al₀.₇₅In₀.₂₅GaO₃/β-Al₀.₅Ga₁.₅O₃ on β-Al₀.₅Ga₁.₅O₃(−201)", "structure": "β-gallia", "substrate": "β-Al₀.₅Ga₁.₅O₃", "face": "(−201)", "method": {"program": "dft", "version": "0.2.0 for most permittivities and relaxations of superlattices", "settings": "PAW at 520 eV. Each layer is relaxed in r²SCAN as a strained bulk crystal. Its band edges are those of a dielectric-dependent hybrid, which is PBE0 with its share of exact exchange set once to the inverse of the layer's electronic permittivity in r²SCAN. r²SCAN adds the shifts from a finer k-mesh and from spin–orbit coupling. The potentials at the atoms of an r²SCAN superlattice line up the two layers, whose middles are held while the interfaces relax, and the barriers are the mean of its two interfaces'."}, "check_against_measurements": {"summary": "The barrier for electrons was compared with 10 measured junctions of β-(Al,Ga)₂O₃ on β-Ga₂O₃ (Bhuiyan et al., 2020, 2021 and 2023; Wakabayashi et al., 2018), each a valence offset from photoemission plus measured gaps, with up to 52% Al, which was rounded to eighths. Its mean error was 0.07 eV in a value and 0.12 eV in a change between two junctions, but nine of the ten come from one laboratory and are uncertain by 0.15 to 0.2 eV, and four are on (100), which isn't offered here since its calculated value depends by up to 0.2 eV on where the alloy's cell is cut. The barrier for holes, on which the type of alignment rests, failed its check, and the face's effect, alloys with In or more Al, other substrates and the gaps are unchecked.", "properties": {"barrier for electrons": {"bar": "met", "least_change_taken_as_resolved": "0.2 eV"}}, "failed": {"barrier for holes": "an error in a change of 0.133 eV, against a bar of 0.06 and 0.125 for predicting no change"}}, "warnings": "An alloy is one small ordered cell, the interfaces are undoped, and the atoms don't vibrate. Whether a layer could be grown, or would relax its strain, separate or take another structure, is untested.", "definitions": "The barrier for electrons is the second layer's conduction edge less the first's, and that for holes is the first's valence edge less the second's. Of the four methods, the last is the result, and the only one that the check against measurements speaks of. The substrate only sets the lattice in the plane. Strain is positive under tension, against a lattice that in an alloy is interpolated linearly between calculated ones.", "barriers_from_the_first_layer_into_the_second_eV": {"r²SCAN": {"electrons": -0.164, "holes": 0.153}, "HSE06": {"electrons": -0.136, "holes": 0.148}, "dielectric-dependent hybrid": {"electrons": -0.156, "holes": 0.108}, "that hybrid with spin–orbit coupling": {"electrons": -0.157, "holes": 0.108}}, "calculated_alignment": "staggered (type II)", "layers": [{"material": "β-Al₀.₇₅In₀.₂₅GaO₃", "is_an_ordered_model_of_an_alloy": true, "strains_along_the_cell_vectors_in_the_plane_percent": [-1.28, -0.99], "principal_strains_in_the_plane_percent": [-1.28, -0.99], "strain_along_the_growth_percent": 0.88, "mean_bonds_A": {"In–O": 2.125, "Al–O": 1.94, "Ga–O in tetrahedra": 1.842}, "electronic_permittivity_r2scan": 3.49, "share_of_exact_exchange": 0.287, "orbitals_of_the_edges_r2scan": {"valence": {"O 2p": 0.979, "Ga 4p": 0.006}, "conduction": {"O 2s": 0.294, "O 2p": 0.074, "In 5s": 0.152, "Al 3s": 0.119, "Ga 4s": 0.343, "Ga 4p": 0.011}}, "gap_eV": {"r²SCAN": 3.381, "HSE06": 4.491, "dielectric-dependent hybrid": 5.601, "that hybrid with spin–orbit coupling": 5.602}, "structure_before_relaxing_A": {"symbols": ["O", "O", "O", "O", "O", "O", "O", "O", "O", "O", "O", "O", "In", "Al", "Al", "Al", "Ga", "Ga", "Ga", "Ga"], "cell": [[14.598322, 0.0, 0.0], [0.0, 3.007, 0.0], [3.443209, 0.0, 4.704385]], "positions": [[3.272686, 0.0, 1.020852], [10.571847, 1.5035, 1.020852], [12.947105, 0.0, 1.034965], [5.647944, 1.5035, 1.034965], [8.153218, 0.0, 1.246662], [15.452379, 1.5035, 1.246662], [9.888313, 0.0, 3.457723], [2.589152, 1.5035, 3.457723], [5.094426, 0.0, 3.66942], [12.393587, 1.5035, 3.66942], [14.768845, 0.0, 3.683533], [7.469684, 1.5035, 3.683533], [4.984089, 0.0, 0.028226], [12.28325, 1.5035, 0.028226], [13.057442, 0.0, 4.676159], [5.758281, 1.5035, 4.676159], [14.610108, 0.0, 1.811188], [7.310947, 1.5035, 1.811188], [3.431422, 0.0, 2.893197], [10.730583, 1.5035, 2.893197]]}, "structure_after_relaxing_A": {"symbols": ["O", "O", "O", "O", "O", "O", "O", "O", "O", "O", "O", "O", "In", "Al", "Al", "Al", "Ga", "Ga", "Ga", "Ga"], "cell": [[14.598322, 0.0, 0.0], [0.0, 3.007, 0.0], [3.438463, 0.0, 4.713251]], "positions": [[3.088301, -0.0, 1.050791], [10.623911, 1.5035, 0.940592], [12.883231, -0.0, 1.000894], [5.709595, 1.5035, 1.228892], [8.284738, 0.0, 1.202531], [15.387336, 1.5035, 1.24353], [10.065451, 0.0, 3.362074], [2.497488, 1.5035, 3.511565], [4.968555, -0.0, 3.791501], [12.50933, 1.5035, 3.714741], [14.774888, -0.0, 3.70681], [7.302343, 1.5035, 3.65933], [5.003748, 0.0, -0.003113], [12.267909, 1.5035, -0.020957], [13.136319, 0.0, 4.688535], [5.616277, 1.5035, 4.723009], [14.532326, -0.0, 1.837214], [7.416849, 1.5035, 1.808651], [3.359668, -0.0, 2.90575], [10.93958, 1.5035, 2.780167]]}}, {"material": "β-Al₀.₅Ga₁.₅O₃", "is_an_ordered_model_of_an_alloy": true, "strains_along_the_cell_vectors_in_the_plane_percent": [0.0, 0.0], "principal_strains_in_the_plane_percent": [0.0, 0.0], "strain_along_the_growth_percent": -0.04, "mean_bonds_A": {"Al–O": 1.941, "Ga–O": 1.99, "Ga–O in tetrahedra": 1.843}, "electronic_permittivity_r2scan": 3.56, "share_of_exact_exchange": 0.281, "orbitals_of_the_edges_r2scan": {"valence": {"O 2p": 0.984, "Ga 3d": 0.011}, "conduction": {"O 2s": 0.307, "O 2p": 0.046, "Al 3s": 0.075, "Ga 4s": 0.559, "Ga 4p": 0.012}}, "gap_eV": {"r²SCAN": 3.37, "HSE06": 4.502, "dielectric-dependent hybrid": 5.553, "that hybrid with spin–orbit coupling": 5.554}, "structure_before_relaxing_A": {"symbols": ["O", "O", "O", "O", "O", "O", "O", "O", "O", "O", "O", "O", "Al", "Ga", "Al", "Ga", "Ga", "Ga", "Ga", "Ga"], "cell": [[14.598322, 0.0, 0.0], [0.0, 3.007, 0.0], [3.398324, 0.0, 4.651937]], "positions": [[3.262946, 0.0, 1.00947], [10.562107, 1.5035, 1.00947], [12.93723, 0.0, 1.023426], [5.638069, 1.5035, 1.023426], [8.141324, 0.0, 1.232763], [15.440485, 1.5035, 1.232763], [9.855323, 0.0, 3.419173], [2.556162, 1.5035, 3.419173], [5.059416, 0.0, 3.62851], [12.358577, 1.5035, 3.62851], [14.7337, 0.0, 3.642466], [7.434539, 1.5035, 3.642466], [4.983819, 0.0, 0.027912], [12.28298, 1.5035, 0.027912], [13.012827, 0.0, 4.624025], [5.713666, 1.5035, 4.624025], [14.592828, 0.0, 1.790996], [7.293667, 1.5035, 1.790996], [3.403818, 0.0, 2.860941], [10.702979, 1.5035, 2.860941]]}, "structure_after_relaxing_A": {"symbols": ["O", "O", "O", "O", "O", "O", "O", "O", "O", "O", "O", "O", "Al", "Ga", "Al", "Ga", "Ga", "Ga", "Ga", "Ga"], "cell": [[14.598322, 0.0, 0.0], [0.0, 3.007, 0.0], [3.409314, 0.0, 4.650172]], "positions": [[3.338374, 0.0, 0.98453], [10.512331, 1.5035, 1.007306], [12.917642, -0.0, 1.042019], [5.651701, 1.5035, 0.962062], [8.175895, 0.0, 1.195284], [15.456874, 1.5035, 1.225825], [9.831742, -0.0, 3.454888], [2.550763, 1.5035, 3.424346], [5.089994, 0.0, 3.608153], [12.355935, 1.5035, 3.68811], [14.669262, -0.0, 3.665642], [7.495305, 1.5035, 3.642866], [5.008278, 0.0, 0.000463], [12.252828, 1.5035, 0.022596], [12.999359, -0.0, 4.649708], [5.754809, 1.5035, 4.627576], [14.579031, -0.0, 1.806134], [7.297231, 1.5035, 1.777911], [3.428606, 0.0, 2.844038], [10.710405, 1.5035, 2.872261]]}}], "superlattice": {"thicknesses_A": {"β-Al₀.₅Ga₁.₅O₃": 14.0, "β-Al₀.₇₅In₀.₂₅GaO₃": 14.1}, "atoms_held": [1, 4, 7, 10, 13, 16, 19, 22, 25, 28, 31, 34, 37, 40, 43, 46, 49, 52, 55, 58, 61, 64, 67, 70, 73, 76, 79, 82, 85, 88, 91, 94, 97, 100, 103, 106, 109, 112, 115, 118], "structure_before_relaxing_A": {"symbols": ["O", "O", "O", "O", "O", "O", "O", "O", "O", "O", "O", "O", "O", "O", "O", "O", "O", "O", "O", "O", "O", "O", "O", "O", "O", "O", "O", "O", "O", "O", "O", "O", "O", "O", "O", "O", "Al", "Al", "Al", "Ga", "Ga", "Ga", "Al", "Al", "Al", "Ga", "Ga", "Ga", "Ga", "Ga", "Ga", "Ga", "Ga", "Ga", "Ga", "Ga", "Ga", "Ga", "Ga", "Ga", "O", "O", "O", "O", "O", "O", "O", "O", "O", "O", "O", "O", "O", "O", "O", "O", "O", "O", "O", "O", "O", "O", "O", "O", "O", "O", "O", "O", "O", "O", "O", "O", "O", "O", "O", "O", "In", "In", "In", "Al", "Al", "Al", "Al", "Al", "Al", "Al", "Al", "Al", "Ga", "Ga", "Ga", "Ga", "Ga", "Ga", "Ga", "Ga", "Ga", "Ga", "Ga", "Ga"], "cell": [[14.598322, 0.0, 0.0], [0.0, 3.007, 0.0], [5.945009, 0.0, 28.090269]], "positions": [[3.338374, 0.0, 0.98453], [6.747688, 0.0, 5.634702], [10.157002, 0.0, 10.284874], [10.512331, 1.5035, 1.007306], [13.921645, 1.5035, 5.657478], [2.732637, 1.5035, 10.30765], [12.917642, 0.0, 1.042019], [1.728634, 0.0, 5.692191], [5.137948, 0.0, 10.342363], [5.651701, 1.5035, 0.962062], [9.061015, 1.5035, 5.612234], [12.470329, 1.5035, 10.262406], [8.175895, 0.0, 1.195284], [11.585209, 0.0, 5.845456], [14.994523, 0.0, 10.495628], [0.858552, 1.5035, 1.225825], [4.267866, 1.5035, 5.875997], [7.67718, 1.5035, 10.526169], [9.831742, 0.0, 3.454888], [13.241056, 0.0, 8.10506], [16.65037, 0.0, 12.755232], [2.550763, 1.5035, 3.424346], [5.960077, 1.5035, 8.074518], [9.369391, 1.5035, 12.72469], [5.089994, 0.0, 3.608153], [8.499308, 0.0, 8.258325], [11.908622, 0.0, 12.908497], [12.355935, 1.5035, 3.68811], [15.765249, 1.5035, 8.338282], [4.576241, 1.5035, 12.988454], [14.669262, 0.0, 3.665642], [3.480254, 0.0, 8.315814], [6.889568, 0.0, 12.965986], [7.495305, 1.5035, 3.642866], [10.904619, 1.5035, 8.293038], [14.313933, 1.5035, 12.94321], [5.008278, 0.0, 0.000463], [8.417592, 0.0, 4.650635], [11.826906, 0.0, 9.300807], [12.252828, 1.5035, 0.022596], [1.06382, 1.5035, 4.672768], [4.473134, 1.5035, 9.32294], [12.999359, 0.0, 4.649708], [16.408673, 0.0, 9.29988], [5.219665, 0.0, 13.950052], [5.754809, 1.5035, 4.627576], [9.164123, 1.5035, 9.277748], [12.573437, 1.5035, 13.92792], [14.579031, 0.0, 1.806134], [3.390023, 0.0, 6.456306], [6.799337, 0.0, 11.106478], [7.297231, 1.5035, 1.777911], [10.706545, 1.5035, 6.428083], [14.115859, 1.5035, 11.078255], [3.428606, 0.0, 2.844038], [6.83792, 0.0, 7.49421], [10.247234, 0.0, 12.144382], [10.710405, 1.5035, 2.872261], [14.119719, 1.5035, 7.522433], [2.930711, 1.5035, 12.172605], [13.316243, 0.0, 15.001307], [16.754706, 0.0, 19.714558], [5.594847, 0.0, 24.427809], [6.253531, 1.5035, 14.891108], [9.691994, 1.5035, 19.604359], [13.130457, 1.5035, 24.31761], [8.512851, 0.0, 14.95141], [11.951314, 0.0, 19.664661], [15.389777, 0.0, 24.377912], [15.937537, 1.5035, 15.179408], [4.777678, 1.5035, 19.892659], [8.216141, 1.5035, 24.60591], [3.914358, 0.0, 15.153047], [7.352821, 0.0, 19.866298], [10.791284, 0.0, 24.579549], [11.016956, 1.5035, 15.194046], [14.455419, 1.5035, 19.907297], [17.893882, 1.5035, 24.620548], [5.695071, 0.0, 17.31259], [9.133534, 0.0, 22.025841], [12.571997, 0.0, 26.739092], [12.72543, 1.5035, 17.462081], [16.163893, 1.5035, 22.175332], [19.602356, 1.5035, 26.888583], [15.196497, 0.0, 17.742017], [18.63496, 0.0, 22.455268], [7.475101, 0.0, 27.168519], [8.13895, 1.5035, 17.665257], [11.577413, 1.5035, 22.378508], [15.015876, 1.5035, 27.091759], [10.404508, 0.0, 17.657326], [13.842971, 0.0, 22.370577], [17.281434, 0.0, 27.083828], [17.530285, 1.5035, 17.609846], [6.370426, 1.5035, 22.323097], [9.808889, 1.5035, 27.036348], [15.23169, 0.0, 13.947403], [4.071831, 0.0, 18.660654], [7.510294, 0.0, 23.373905], [7.897529, 1.5035, 13.929559], [11.335992, 1.5035, 18.64281], [14.774455, 1.5035, 23.356061], [8.765939, 0.0, 18.639051], [12.204402, 0.0, 23.352302], [15.642865, 0.0, 28.065553], [15.844219, 1.5035, 18.673525], [19.282682, 1.5035, 23.386776], [2.177814, 1.5035, 0.009758], [10.161946, 0.0, 15.78773], [13.600409, 0.0, 20.500981], [17.038872, 0.0, 25.214232], [17.644791, 1.5035, 15.759167], [6.484932, 1.5035, 20.472418], [9.923395, 1.5035, 25.185669], [13.58761, 0.0, 16.856266], [17.026073, 0.0, 21.569517], [5.866214, 0.0, 26.282768], [6.5692, 1.5035, 16.730683], [10.007663, 1.5035, 21.443934], [13.446126, 1.5035, 26.157185]]}, "structure_after_relaxing_A": {"symbols": ["O", "O", "O", "O", "O", "O", "O", "O", "O", "O", "O", "O", "O", "O", "O", "O", "O", "O", "O", "O", "O", "O", "O", "O", "O", "O", "O", "O", "O", "O", "O", "O", "O", "O", "O", "O", "Al", "Al", "Al", "Ga", "Ga", "Ga", "Al", "Al", "Al", "Ga", "Ga", "Ga", "Ga", "Ga", "Ga", "Ga", "Ga", "Ga", "Ga", "Ga", "Ga", "Ga", "Ga", "Ga", "O", "O", "O", "O", "O", "O", "O", "O", "O", "O", "O", "O", "O", "O", "O", "O", "O", "O", "O", "O", "O", "O", "O", "O", "O", "O", "O", "O", "O", "O", "O", "O", "O", "O", "O", "O", "In", "In", "In", "Al", "Al", "Al", "Al", "Al", "Al", "Al", "Al", "Al", "Ga", "Ga", "Ga", "Ga", "Ga", "Ga", "Ga", "Ga", "Ga", "Ga", "Ga", "Ga"], "cell": [[14.598322, 0.0, 0.0], [0.0, 3.007, 0.0], [5.945009, 0.0, 28.090269]], "positions": [[3.287843, 0.0, 0.942179], [6.747688, 0.0, 5.634702], [10.137872, 0.0, 10.29221], [10.498357, 1.5035, 0.990757], [13.921645, 1.5035, 5.657478], [2.748015, 1.5035, 10.262459], [12.919453, 0.0, 1.030605], [1.728634, 0.0, 5.692191], [5.1202, 0.0, 10.367416], [5.640295, 1.5035, 0.945854], [9.061015, 1.5035, 5.612234], [12.442876, 1.5035, 10.238562], [8.160703, 0.0, 1.173669], [11.585209, 0.0, 5.845456], [15.00548, 0.0, 10.511144], [0.906609, 1.5035, 1.200786], [4.267866, 1.5035, 5.875997], [7.658617, 1.5035, 10.50927], [9.825006, 0.0, 3.445694], [13.241056, 0.0, 8.10506], [16.892689, 0.0, 12.666249], [2.55582, 1.5035, 3.424505], [5.960077, 1.5035, 8.074518], [9.300102, 1.5035, 12.743271], [5.074991, 0.0, 3.592285], [8.499308, 0.0, 8.258325], [11.799488, 0.0, 12.961114], [12.343653, 1.5035, 3.688365], [15.765249, 1.5035, 8.338282], [4.725362, 1.5035, 12.987091], [14.669348, 0.0, 3.646491], [3.480254, 0.0, 8.315814], [6.995469, 0.0, 12.973929], [7.487825, 1.5035, 3.635719], [10.904619, 1.5035, 8.293038], [14.124878, 1.5035, 12.872669], [4.981008, 0.0, -0.005499], [8.417592, 0.0, 4.650635], [11.807887, 0.0, 9.284469], [12.241615, 1.5035, -0.001484], [1.06382, 1.5035, 4.672768], [4.47647, 1.5035, 9.292812], [12.998182, 0.0, 4.632278], [16.408673, 0.0, 9.29988], [5.338314, 0.0, 13.956052], [5.7433, 1.5035, 4.608751], [9.164123, 1.5035, 9.277748], [12.432488, 1.5035, 13.9922], [14.603741, 0.0, 1.766146], [3.390023, 0.0, 6.456306], [6.799643, 0.0, 11.119811], [7.289053, 1.5035, 1.766105], [10.706545, 1.5035, 6.428083], [14.083032, 1.5035, 11.020544], [3.410557, 0.0, 2.805842], [6.83792, 0.0, 7.49421], [10.17518, 0.0, 12.15611], [10.705, 1.5035, 2.855277], [14.119719, 1.5035, 7.522433], [3.140595, 1.5035, 12.078872], [13.359873, 0.0, 15.047213], [16.754706, 0.0, 19.714558], [5.612783, 0.0, 24.421812], [6.269767, 1.5035, 14.912216], [9.691994, 1.5035, 19.604359], [13.115157, 1.5035, 24.366829], [8.516251, 0.0, 14.959261], [11.951314, 0.0, 19.664661], [15.404102, 0.0, 24.354025], [15.939, 1.5035, 15.182945], [4.777678, 1.5035, 19.892659], [8.243991, 1.5035, 24.631456], [3.928796, 0.0, 15.181862], [7.352821, 0.0, 19.866298], [10.781256, 0.0, 24.561377], [10.970303, 1.5035, 15.227674], [14.455419, 1.5035, 19.907297], [17.908823, 1.5035, 24.635594], [5.70731, 0.0, 17.330719], [9.133534, 0.0, 22.025841], [12.335127, 0.0, 26.837825], [12.724547, 1.5035, 17.467849], [16.163893, 1.5035, 22.175332], [19.669502, 1.5035, 26.870006], [15.213045, 0.0, 17.756121], [18.63496, 0.0, 22.455268], [7.578865, 0.0, 27.125356], [8.156393, 1.5035, 17.66192], [11.577413, 1.5035, 22.378508], [14.869804, 1.5035, 27.09973], [10.40851, 0.0, 17.677761], [13.842971, 0.0, 22.370577], [17.173285, 0.0, 27.07732], [17.533319, 1.5035, 17.61571], [6.370426, 1.5035, 22.323097], [9.983535, 1.5035, 27.098068], [15.240278, 0.0, 13.940256], [4.071831, 0.0, 18.660654], [7.528273, 0.0, 23.389557], [7.911863, 1.5035, 13.953774], [11.335992, 1.5035, 18.64281], [14.776702, 1.5035, 23.383731], [8.769257, 0.0, 18.657316], [12.204402, 0.0, 23.352302], [15.524977, 0.0, 28.066485], [15.856607, 1.5035, 18.691251], [19.282682, 1.5035, 23.386776], [2.315185, 1.5035, -0.053454], [10.13533, 0.0, 15.831912], [13.600409, 0.0, 20.500981], [17.033394, 0.0, 25.2022], [17.641875, 1.5035, 15.766059], [6.484932, 1.5035, 20.472418], [9.958696, 1.5035, 25.233023], [13.605466, 0.0, 16.89723], [17.026073, 0.0, 21.569517], [5.935507, 0.0, 26.270801], [6.574328, 1.5035, 16.751173], [10.007663, 1.5035, 21.443934], [13.24237, 1.5035, 26.252088]]}}, "run_times": ["r²SCAN relaxation of a strained layer in the DFT code, 2 runs (20 atoms): 19 to 36 s each on 16 vCPUs (AMD EPYC).", "r²SCAN bands and permittivity of a strained layer in the DFT code, 2 runs (20 atoms): 82 to 104 s each on 16 vCPUs (Intel Xeon).", "r²SCAN, HSE06, dielectric-dependent hybrid and spin–orbit levels of a strained layer in the DFT code, 2 runs (20 atoms): 35 to 91 s each on 16 vCPUs (AMD EPYC, Intel Xeon).", "r²SCAN relaxation of the superlattice (120 atoms): 55 s on 16 vCPUs (AMD EPYC)."]}